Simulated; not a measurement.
{"formula": "AgInO2", "space_group": "R-3m", "property": "core-level shift in X-ray photoemission", "of": {"line": "O 1s", "reference": "IrO₂, in space group 136"}, "method": {"name": "r²SCAN without spin–orbit coupling, with a core electron taken out of one atom in a supercell of 64 atoms, and the valence electrons relaxed (ΔSCF). Our own script subtracts the reference crystal's result", "program": "VASP 6.6.1, with our DFT code and pydefect 0.10.1 for a charged supercell's images", "known_error": "In our tests on 16 lines of oxides with a gap, 11 shifts were 0.4 to 1.5 eV above the measured ones, by 1.1 on average, and the others, which were Ti's and those of the narrow-gap Bi₂O₂Se, were up to 0.8 below them."}, "notes": ["The hole leaves the supercell charged. The screening part includes a correction of +0.41 eV for its periodic images, with the electrons' permittivity of 4.9 to 5.2 that our DFT code gives in r²SCAN.", "Counted from the valence band's top, as the known error's measurements of such crystals are too, a shift tells as much of that top as of the atom's charge. Counted from the Fermi level, as most spectra are, the line would lie higher by up to that top's real distance from the conduction band. The top is r²SCAN's, whose error differs between kinds of state, so a small shift between two crystals with unlike tops may be the functional's.", "A positive shift is a higher binding energy than the reference's. The initial-state part is from the level's depth in the ground state, and the screening part is positive where the hole is screened less well than in the reference. Satellites, vibrations and surfaces are left out.", "The level's depth is from the crystal's own cell, and the screening part from two runs of the supercell with the same settings, with the hole and without. There the hole's atom is a species of its own, and the others may have softer PAW files.", "The reference was calculated at its measured structure.", "The remaining notes are on the crystal's structure and ground state.", "r²SCAN puts Cu's and Ag's filled d levels too high, so such a compound's gap is typically 0.8 to 1.5 eV too narrow, and can close."], "values": {"binding_energy_from_the_valence_band_top_eV": 528.89, "binding_energy_shift_eV": -1.11, "initial_state_part_eV": -2.15, "screening_part_eV": 1.04, "counted_from": "the valence band's top", "reference_counted_from": "the Fermi level"}, "structure": {"cell": {"a": 3.284, "c": 18.951}, "sites": [["Ag", "3a", 0, 0, 0], ["In", "3b", 0, 0, 0.5], ["O", "6c", 0, 0, 0.11]], "relaxed_in": "r²SCAN", "starting_structure": "a measured one from the Crystallography Open Database"}, "ground_state": {"method": "r²SCAN", "program": "our DFT code", "energy_above_hull_meV_per_atom": 0, "magnetic_order": "none"}, "run_times": {"this_property": ["Our DFT code, r²SCAN DFPT permittivity and Born charges with their ground state (4 atoms, 578 k-points, further k-points of its own for the field's response): 30 s on 4 vCPUs (AMD EPYC).", "pydefect, image-charge correction: 2 s on 4 vCPUs (AMD EPYC).", "Its runs, timed or not, include those on its reference."]}}